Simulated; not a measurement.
{"material": "amorphous SiO₂/largely crystalline HfO₂ with an oxide layer of 75% Be and 25% Y", "family": "dipole layers between amorphous silica and largely crystalline hafnia", "design": {"dopant": "Be", "codopant": "Y", "share": 25}, "added_cations_1e14_per_cm2": {"Be": 5.44, "Y": 1.81}, "method": "Learned potentials made this structure. NEP89 quenched the two films, and PET-MAD relaxed them, and then, with every mass set to 25 u, melted the middle of the stack at 5000 K, held it at 3200 K for 4.5 ps, cooled it to 1400 K in 9 ps and then to 100 K, and relaxed it. r²SCAN at 500 eV (PAW, Γ point, dipole correction) then relaxed it for up to 12 steps, towards 0.12 eV/Å. Atoms tagged 0 stayed where the potentials put them, and those tagged 2 moved as one body. The undoped stacks' and crystalline oxides' values were calculated beforehand in the DFT code, with the same PAW files. A threshold shift is the vacuum step of a blank, which is the same stack with a layer of HfO₂, less this stack's.", "check_against_measurements": "This method missed its check: for six elements, differences between mean shifts were 0.32 V off, where 0.25 was allowed and predicting no change gives 0.44. That supports a large change's direction, and not its size. The other quantities are unchecked. No measured shift was compared for Be. Measured with Y alone, in other stacks: −0.14 V for 0.1 nm of its oxide, and −0.22 V for 0.7 nm (Zheng et al., IEEE Transactions on Electron Devices, 2022).", "limits": "There is no silicon channel, gate metal or fixed charge, and the layer was put at the interface by hand. The potentials have no explicit long-range electrostatics. PET-MAD's energies favour large dipoles more than r²SCAN's do, so it probably exaggerates differences between layers. The slab's free faces can set its gap. The melt's height is fixed by an assumed volume for each oxide, which the added thickness mostly repeats.", "note": "This is one small glass. Its step scatters from glass to glass by 0.6 to 1.2 V, depending on the layer, so only the mean of many is a prediction. A state's shares are as the DFT code divides it among the atoms, and another division would give other shares.", "zero_of_the_shifts": "The blank only adds HfO₂ to HfO₂, which should shift nothing, yet its vacuum step lies 0.26 ± 0.05 V from that of the stack with no layer, for an unknown cause. So the zero of these shifts is unsure by about that much, and those from the blank were mostly more negative than the measured ones. This layer's mean shift is negative from the blank and positive from the stack with no layer, so the calculation doesn't show which way it moves a threshold.", "threshold_shift_of_all_cells_V": {"mean": -0.084, "standard_error": 0.073, "cells": 128, "mean_from_the_stack_with_no_layer": 0.18}, "r2SCAN": {"vacuum_step_hafnia_less_silica_eV": -1.391, "slab_gap_eV": 4.363, "highest_filled_state_shares": {"O": 0.93, "Si": 0.01, "Hf": 0.04, "Y": 0.0, "Be": 0.02}, "lowest_empty_state_shares": {"O": 0.39, "Si": 0.0, "Hf": 0.6, "Y": 0.0, "Be": 0.0}, "threshold_shift_V": -0.439, "largest_force_left_eV_per_angstrom": 0.097, "dopants": {"Be": {"effective_coordination_number": 3.43, "oxygen_bond_angstrom": 1.599, "share_of_its_oxygens_on_Si": 0.75, "share_of_its_oxygens_on_Hf": 0.31}, "Y": {"effective_coordination_number": 5.09, "oxygen_bond_angstrom": 2.232, "share_of_its_oxygens_on_Si": 0.64, "share_of_its_oxygens_on_Hf": 0.45}}, "Si_O_Si_bridges": 38, "oxygens_on_one_Si": 20, "O_O_bonds": 0}, "structure_from_the_learned_potentials": {"cell_angstrom": [10.5, 10.5, 27.0], "elements": "O O Si O O Si O O O O Si Si O Si O O Si Si Si O Si O O O Si Si O O O O Si Si O O O O Si O O O O O Si O Si Si O Si O O O O Si O O O O O O O O Si O Si Si Si O O Si O O O O O Hf O O O O O O Hf Hf Hf Hf O Hf Hf O O O O O O O Hf O Hf O O O O O O Hf O Hf Hf O O Hf O Hf O O O O O Hf Hf Hf O O Hf O O O Hf O O O Hf Hf O O Hf O O O O Hf Hf O O O O Y O Be O O O Be Y Be Be O O Be O Be", "tags": "10011100110111100111001010010100011010000001010000110001011001111111010121122121211112211111222221211221122211222122111111112222111221221211222211111111111111111", "positions_angstrom": [[2.178, 4.095, 11.746], [4.109, 6.675, 7.162], [1.584, 4.051, 7.685], [9.392, 10.116, 11.88], [7.563, 5.62, 10.666], [1.864, 3.18, 10.46], [2.352, 7.379, 5.409], [8.678, 5.124, 7.302], [2.991, 2.183, 9.869], [8.914, 3.587, 9.419], [1.629, 8.667, 6.13], [8.751, 6.109, 11.642], [4.155, 0.461, 16.591], [1.494, 8.988, 9.271], [5.986, 9.366, 11.856], [1.655, 8.47, 7.756], [7.398, 9.168, 8.218], [10.472, 10.068, 13.185], [5.438, 2.267, 17.005], [3.903, 3.519, 13.395], [3.836, 0.393, 5.987], [2.869, 3.189, 7.217], [1.408, 9.635, 12.497], [0.127, 3.354, 7.521], [2.196, 8.265, 11.998], [7.943, 5.652, 5.938], [7.91, 9.407, 5.118], [10.445, 9.321, 9.599], [6.96, 10.434, 7.298], [1.971, 7.947, 10.411], [5.672, 6.67, 7.582], [6.789, 10.482, 5.677], [5.194, 10.15, 5.437], [2.414, 10.286, 9.462], [4.529, 0.658, 12.579], [5.534, 3.272, 6.344], [9.194, 9.104, 10.596], [0.074, 8.82, 5.642], [6.182, 8.06, 8.278], [6.534, 6.389, 6.251], [7.602, 4.289, 5.066], [2.514, 9.981, 5.735], [3.943, 3.288, 5.988], [4.996, 0.498, 9.961], [9.007, 8.393, 5.844], [5.703, 0.462, 11.444], [3.984, 0.674, 7.593], [2.973, 6.073, 6.156], [8.116, 2.613, 6.969], [3.692, 1.853, 5.233], [6.082, 4.422, 13.701], [1.606, 4.31, 9.294], [9.042, 3.619, 7.817], [3.614, 4.779, 5.334], [7.008, 1.477, 5.033], [3.765, 8.573, 12.253], [8.846, 6.849, 5.291], [0.344, 2.642, 10.789], [9.862, 3.872, 16.385], [8.65, 8.45, 7.442], [5.913, 5.393, 8.55], [3.615, 0.819, 9.186], [4.14, 6.057, 13.209], [7.7, 4.682, 14.087], [4.791, 4.702, 12.656], [6.003, 5.657, 10.194], [10.242, 1.099, 13.676], [5.229, 4.521, 11.116], [7.038, 2.917, 5.803], [7.893, 9.527, 9.716], [1.665, 5.462, 6.907], [6.98, 1.39, 11.578], [0.577, 5.819, 21.961], [7.555, 5.048, 15.675], [0.228, 5.745, 16.713], [8.218, 7.56, 19.952], [5.497, 0.565, 20.147], [4.977, 2.431, 15.454], [8.262, 2.308, 21.906], [9.463, 9.282, 18.251], [0.572, 2.319, 21.966], [5.338, 9.185, 16.523], [2.797, 7.536, 17.84], [8.202, 4.127, 17.725], [2.672, 6.052, 14.636], [0.57, 9.321, 21.967], [6.97, 4.059, 21.534], [8.058, 7.616, 17.802], [4.129, 9.169, 18.306], [4.944, 9.58, 14.597], [6.952, 9.343, 17.879], [4.176, 7.451, 16.33], [8.218, 4.057, 19.948], [8.262, 9.305, 21.912], [5.497, 4.064, 20.144], [1.72, 7.57, 21.538], [0.247, 0.567, 20.15], [2.63, 0.496, 17.78], [2.967, 7.576, 19.951], [1.858, 4.653, 16.095], [6.591, 1.159, 17.053], [8.217, 0.556, 19.954], [5.497, 7.568, 20.146], [6.994, 5.906, 18.195], [5.704, 5.866, 16.678], [0.245, 7.569, 20.151], [4.382, 2.315, 20.433], [6.968, 7.56, 21.536], [9.623, 0.566, 16.351], [6.227, 3.673, 17.337], [1.718, 0.569, 21.541], [8.267, 5.804, 21.907], [9.633, 2.314, 20.435], [4.218, 2.418, 18.172], [5.821, 2.313, 21.961], [3.013, 9.321, 21.911], [1.588, 7.292, 15.961], [8.983, 2.34, 18.352], [2.848, 4.169, 17.751], [0.151, 9.226, 16.33], [0.457, 2.108, 15.667], [1.689, 2.337, 17.457], [5.294, 7.022, 10.562], [8.266, 0.48, 17.868], [2.968, 4.067, 19.948], [3.018, 5.82, 21.902], [3.015, 2.322, 21.909], [9.635, 5.813, 20.434], [1.657, 6.953, 12.767], [1.6, 9.203, 17.863], [4.193, 5.742, 18.253], [9.631, 9.316, 20.438], [6.966, 0.56, 21.538], [9.564, 7.451, 16.437], [5.824, 5.813, 21.958], [4.385, 5.816, 20.429], [9.443, 5.722, 18.3], [0.247, 4.064, 20.15], [1.602, 5.83, 18.234], [4.218, 4.844, 15.7], [1.722, 4.067, 21.536], [4.38, 9.317, 20.436], [5.82, 9.312, 21.964], [2.968, 0.574, 19.954], [1.622, 0.286, 15.873], [9.123, 7.634, 11.244], [3.569, 1.005, 14.488], [8.253, 5.955, 13.187], [2.236, 3.587, 13.331], [6.678, 7.575, 16.226], [1.854, 2.402, 14.3], [8.53, 3.391, 13.655], [1.124, 5.408, 12.31], [8.942, 2.005, 12.074], [4.798, 3.743, 14.73], [5.052, 8.199, 11.394], [1.336, 4.871, 13.777], [10.123, 5.193, 11.402], [10.088, 3.99, 10.298], [10.205, 9.061, 14.381], [4.838, 9.556, 13.06]]}, "structure_after_r2SCAN": {"cell_angstrom": [10.5, 10.5, 27.0], "elements": "O O Si O O Si O O O O Si Si O Si O O Si Si Si O Si O O O Si Si O O O O Si Si O O O O Si O O O O O Si O Si Si O Si O O O O Si O O O O O O O O Si O Si Si Si O O Si O O O O O Hf O O O O O O Hf Hf Hf Hf O Hf Hf O O O O O O O Hf O Hf O O O O O O Hf O Hf Hf O O Hf O Hf O O O O O Hf Hf Hf O O Hf O O O Hf O O O Hf Hf O O Hf O O O O Hf Hf O O O O Y O Be O O O Be Y Be Be O O Be O Be", "tags": "10011100110111100111001010010100011010000001010000110001011001111111010121122121211112211111222221211221122211222122111111112222111221221211222211111111111111111", "positions_angstrom": [[2.228, 3.994, 11.715], [4.109, 6.675, 7.162], [1.584, 4.051, 7.685], [9.442, 9.972, 11.853], [7.625, 5.556, 10.599], [1.92, 3.109, 10.418], [2.352, 7.379, 5.409], [8.678, 5.124, 7.302], [3.075, 2.139, 9.851], [8.941, 3.532, 9.416], [1.629, 8.667, 6.13], [8.815, 5.995, 11.59], [4.19, 0.08, 16.462], [1.533, 8.948, 9.275], [6.093, 9.234, 11.757], [1.655, 8.47, 7.756], [7.398, 9.168, 8.218], [10.524, 9.859, 13.134], [5.535, 1.891, 16.824], [3.972, 3.36, 13.283], [3.836, 0.393, 5.987], [2.869, 3.189, 7.217], [1.493, 9.485, 12.481], [0.127, 3.354, 7.521], [2.286, 8.12, 11.954], [7.943, 5.652, 5.938], [7.91, 9.407, 5.118], [10.481, 9.265, 9.586], [6.96, 10.434, 7.298], [2.012, 7.858, 10.367], [5.672, 6.67, 7.582], [6.789, 10.482, 5.677], [5.194, 10.15, 5.437], [2.451, 10.241, 9.497], [4.663, 0.504, 12.544], [5.534, 3.272, 6.344], [9.229, 8.99, 10.556], [0.074, 8.82, 5.642], [6.182, 8.06, 8.278], [6.534, 6.389, 6.251], [7.602, 4.289, 5.066], [2.514, 9.981, 5.735], [3.943, 3.288, 5.988], [5.051, 0.398, 9.919], [9.007, 8.393, 5.844], [5.8, 0.337, 11.377], [3.984, 0.674, 7.593], [2.973, 6.073, 6.156], [8.116, 2.613, 6.969], [3.692, 1.853, 5.233], [6.205, 4.142, 13.595], [1.634, 4.275, 9.293], [9.042, 3.619, 7.817], [3.614, 4.779, 5.334], [7.008, 1.477, 5.033], [3.847, 8.469, 12.188], [8.846, 6.849, 5.291], [0.41, 2.539, 10.713], [10.002, 3.507, 16.242], [8.65, 8.45, 7.442], [5.913, 5.393, 8.55], [3.66, 0.757, 9.187], [4.319, 5.897, 13.168], [7.808, 4.472, 13.968], [4.91, 4.525, 12.591], [6.056, 5.565, 10.174], [10.308, 0.886, 13.642], [5.33, 4.368, 11.045], [7.038, 2.917, 5.803], [7.927, 9.468, 9.714], [1.665, 5.462, 6.907], [7.071, 1.271, 11.484], [0.687, 5.429, 21.802], [7.701, 4.745, 15.57], [0.334, 5.398, 16.537], [8.327, 7.17, 19.793], [5.607, 0.175, 19.988], [5.039, 2.056, 15.284], [8.372, 1.918, 21.748], [9.549, 8.904, 18.099], [0.682, 1.929, 21.807], [5.436, 8.834, 16.387], [2.875, 7.182, 17.704], [8.322, 3.75, 17.58], [2.857, 5.826, 14.589], [0.68, 8.931, 21.808], [7.079, 3.669, 21.375], [8.153, 7.227, 17.649], [4.241, 8.764, 18.153], [5.084, 9.29, 14.485], [7.05, 8.954, 17.739], [4.22, 7.075, 16.136], [8.327, 3.667, 19.79], [8.372, 8.915, 21.754], [5.606, 3.674, 19.985], [1.829, 7.18, 21.379], [0.357, 0.177, 19.991], [2.689, 0.147, 17.652], [3.077, 7.186, 19.792], [2.036, 4.386, 15.992], [6.638, 0.73, 16.876], [8.327, 0.166, 19.795], [5.606, 7.178, 19.987], [7.095, 5.513, 18.079], [5.81, 5.493, 16.564], [0.355, 7.179, 19.992], [4.491, 1.925, 20.274], [7.078, 7.17, 21.378], [9.699, 0.202, 16.228], [6.372, 3.269, 17.146], [1.827, 0.179, 21.382], [8.376, 5.414, 21.748], [9.742, 1.924, 20.277], [4.344, 2.057, 18.012], [5.93, 1.923, 21.802], [3.123, 8.931, 21.753], [1.661, 7.017, 15.855], [9.072, 1.954, 18.194], [2.951, 3.808, 17.62], [0.23, 8.859, 16.205], [0.519, 1.765, 15.538], [1.792, 1.996, 17.325], [5.312, 6.894, 10.556], [8.335, 0.104, 17.709], [3.078, 3.677, 19.789], [3.128, 5.43, 21.743], [3.125, 1.932, 21.751], [9.744, 5.423, 20.276], [1.808, 6.788, 12.715], [1.686, 8.861, 17.745], [4.292, 5.387, 18.11], [9.74, 8.926, 20.28], [7.076, 0.17, 21.38], [9.643, 7.087, 16.271], [5.934, 5.423, 21.799], [4.495, 5.426, 20.271], [9.55, 5.353, 18.128], [0.356, 3.674, 19.991], [1.68, 5.48, 18.107], [4.364, 4.473, 15.582], [1.832, 3.677, 21.377], [4.49, 8.927, 20.278], [5.929, 8.922, 21.806], [3.078, 0.184, 19.796], [1.685, -0.056, 15.724], [9.2, 7.521, 11.199], [3.558, 0.65, 14.395], [8.288, 5.806, 13.122], [2.297, 3.407, 13.292], [6.743, 7.2, 16.102], [1.947, 2.171, 14.211], [8.694, 3.234, 13.502], [1.217, 5.277, 12.301], [9.04, 1.832, 11.967], [4.901, 3.394, 14.589], [5.115, 8.098, 11.326], [1.407, 4.709, 13.759], [10.19, 5.095, 11.363], [10.14, 3.904, 10.274], [10.229, 8.789, 14.258], [4.987, 9.404, 12.972]]}, "run_times": ["melt and quench of 2 cells with the learned potential PET-MAD, 64 runs (161 atoms): 2,073 to 7,025 s each on 4 vCPUs (AMD EPYC, Intel Xeon).", "r²SCAN relaxation, 128 runs (161 atoms): 112 to 794 s each on 16 vCPUs (AMD EPYC, Intel Xeon).", "HSE06 single point, 4 runs (161 atoms): 350 to 705 s each on 16 vCPUs (AMD EPYC, Intel Xeon)."]}